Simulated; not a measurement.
{"formula": "BaIn2Te2Se2", "space_group": "Cccm", "property": "relaxed structure and formation energy", "method": {"name": "r²SCAN+rVV10", "program": "dft", "known_error": "On compounds with a large volume per atom in our tests, it missed measured formation enthalpies by 0.06 eV per atom and volumes by 1.7% on average. Its competing phases and elements may have used any of our builds. Put on one zero, their energies agreed within 0.13 meV per atom in nine of ten, but about one magnetic run in fifty ended in another state."}, "notes": ["A learned potential took the relaxation's first steps, and DFT finished it. No distortion of lower symmetry was looked for, except any that an order of spins or orbitals brings, so the crystal may be unstable against one.", "The values with spin–orbit coupling rest on a further run, with no atom moved. All the others leave it out.", "The hull is built from a list of measured and predicted phases of these elements, in the same method. Most of those were relaxed by a learned potential and then loosely by DFT, which in a few left the potential's cell as it was.", "The formation energy is relative to bcc Ba, fcc In, trigonal Te and trigonal Se.", "Our list of phases has no other structure of this formula, so none was compared.", "The gap in r²SCAN+rVV10 is typically 20 to 30% too narrow, by our tests.", "With spin–orbit coupling a gap in r²SCAN+rVV10 is usually too narrow, so it needn't be nearer the real one than the gap without."], "values": {"formation_energy_eV_per_atom": -1.089, "energy_above_hull_meV_per_atom": 17, "cohesive_energy_eV_per_atom": 3.65, "band_gap_eV": 1.81, "gap_is_direct": false, "least_direct_gap_eV": 1.94, "density_g_per_cm3": 5.33, "volume_Å3_per_atom": 34.73, "magnetic_order": "none", "formation_energy_with_spin_orbit_eV_per_atom": -1.086, "band_gap_with_spin_orbit_eV": 1.67, "least_direct_gap_with_spin_orbit_eV": 1.88, "dimensions_of_bonding": 3, "is_polar": false, "nearest_neighbours_Å": {"In–Se": 2.59, "In–Te": 2.8, "Ba–Se": 3.46}, "neighbours": {"Ba": "4 Se at 3.46 Å and 4 Te at 3.52 Å", "In": "2 Se at 2.59 and 2.66 Å and 2 Te at 2.80 Å [InSe₂Te₂ tetrahedron, angles 99 to 122°]", "Te": "2 In at 2.80 Å (81° apart) and 2 Ba at 3.52 Å", "Se": "2 In at 2.59 and 2.66 Å (81° apart) and 2 Ba at 3.46 Å"}, "shortest_distances_of_other_pairs_Å": {"In–In": 3.41}, "lowest_mixture_of_other_formulas": [{"formula": "BaIn2Se4", "space_group": "Fddd", "share_of_atoms": 0.5, "formation_energy_eV_per_atom": -1.252, "structure_is_from": "the Materials Project"}, {"formula": "BaIn2Te4", "space_group": "Cccm", "share_of_atoms": 0.5, "formation_energy_eV_per_atom": -0.959, "structure_is_from": "the Materials Project"}], "energy_above_that_mixture_meV_per_atom": 17}, "structure": {"cell": {"a": 7.017, "b": 11.779, "c": 11.765}, "sites": [["Ba", "4a", 0, 0, 0.25], ["In", "8l", 0.009, 0.2682, 0], ["Te", "8k", 0.25, 0.25, 0.3194], ["Se", "8l", 0.2217, 0.081, 0]], "relaxed_in": "r²SCAN+rVV10", "before_relaxation": {"source": "a calculated one, made by putting other elements into a structure from the Materials Project or the Crystallography Open Database and relaxing it with the learned potential PET-OMat", "space_group": "Cccm", "cell": {"a": 7.088, "b": 12.066, "c": 12.058}, "sites": [["Ba", "4a", 0, 0, 0.25], ["In", "8l", 0.0084, 0.2688, 0], ["Te", "8k", 0.25, 0.25, 0.3209], ["Se", "8l", 0.2185, 0.084, 0]]}}, "notes_on_the_results": {"notes": ["Through its 4 Te and 4 Se, Ba shares edges with 2 Ba and 4 In, and corners with 4 Ba and 8 In. Through its 2 Te and 2 Se, In shares edges with 2 Ba and 2 In, and corners with 4 Ba.", "No moments survive from a start with parallel spins.", "The band gap is indirect, from a point near k = (0, 0.22, 0) to the zone-boundary point k = (0, 1, 0). The least direct gap lies at the zone-boundary point k = (0, 1, 0). Here k is in the reciprocal axes of the conventional cell."]}, "run_times": {"relaxation_and_ground_state": ["The learned potential PET-MAD, first guess at the structure, which DFT may not use (14 atoms): 12 s on 4 vCPUs (AMD EPYC).", "r²SCAN+rVV10 single point, 2 runs (14 atoms): 15 s (18 k-points) and 33 s (24 k-points, spin-polarised) on 4 vCPUs (AMD EPYC).", "r²SCAN+rVV10 single point (14 atoms, 96 k-points): 11 s on 16 vCPUs (AMD EPYC).", "r²SCAN+rVV10 relaxation (14 atoms, 24 k-points, 7 steps): 15 s on 16 vCPUs (AMD EPYC).", "r²SCAN+rVV10 single point with band energies (14 atoms, 24 k-points, bands at 42 k-points): 11 s on 16 vCPUs (AMD EPYC).", "r²SCAN+rVV10 single point with band energies (14 atoms, 24 k-points, bands at 12 k-points): 24 s on 4 vCPUs (AMD EPYC).", "r²SCAN+rVV10+SOC single point with band energies, 2 runs (14 atoms, 18 k-points): 21 s (with a search for the band edges over many further k-points) and 23 s (bands at 13 k-points) on 16 vCPUs (AMD EPYC).", "Together these used 27 vCPU-minutes."]}}